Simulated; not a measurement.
{"formula": "C20H24N4O8", "space_group": "P-1", "property": "band gap", "method": {"name": "HSE06, without phonons or spin–orbit coupling, but for the values that name the coupling", "program": "dft", "known_error": ""}, "notes": ["Coordinates of k are in the reciprocal axes of the conventional cell."], "values": {"band_gap_eV": 2.66, "gap_type": "indirect", "valence_top_at": "zone-boundary point k = (0.5, 0, 0)", "conduction_bottom_at": "Γ", "least_direct_gap_eV": 2.83, "least_direct_gap_at": "zone-boundary point k = (0.5, −0.5, 0)", "band_gap_with_spin_orbit_eV": 2.66}, "structure": {"cell": {"a": 3.851, "b": 9.318, "c": 13.91, "alpha": 93.47, "beta": 93.93, "gamma": 92.38}, "sites": [["C", "2i", 0.0047, 0.3973, 0.1649], ["C", "2i", 0.0741, 0.0194, 0.5439], ["C", "2i", 0.0939, 0.2767, 0.2168], ["C", "2i", 0.1339, 0.5291, 0.2035], ["C", "2i", 0.1725, 0.172, 0.5762], ["C", "2i", 0.2069, 0.6197, 0.9295], ["C", "2i", 0.3105, 0.2897, 0.2992], ["C", "2i", 0.436, 0.0848, 0.8778], ["C", "2i", 0.4442, 0.0075, 0.0442], ["C", "2i", 0.448, 0.4272, 0.3342], ["H", "2i", -0.0118, 0.1706, 0.1909], ["H", "2i", 0.0742, 0.6295, 0.1718], ["H", "2i", 0.0587, 0.6712, 0.9854], ["H", "2i", 0.1336, 0.9379, 0.5944], ["H", "2i", 0.2407, 0.4474, 0.5656], ["H", "2i", 0.2405, 0.6346, 0.5531], ["H", "2i", 0.2836, 0.5156, 0.9529], ["H", "2i", 0.2643, 0.0901, 0.0614], ["H", "2i", 0.381, 0.1973, 0.3385], ["H", "2i", 0.4416, 0.6877, 0.925], ["H", "2i", 0.452, 0.6433, 0.3105], ["H", "2i", 0.4376, 0.0963, 0.7384], ["O", "2i", 0.0835, 0.2703, 0.5237], ["O", "2i", 0.2726, 0.1926, 0.8917], ["O", "2i", 0.3516, 0.194, 0.6568], ["O", "2i", 0.5239, 0.0339, 0.7924], ["N", "2i", 0.3265, 0.5502, 0.5896], ["N", "2i", 0.3443, 0.5417, 0.286]], "relaxed_in": "r²SCAN+rVV10", "starting_structure": "a measured one from the Crystallography Open Database"}, "ground_state": {"method": "r²SCAN+rVV10", "program": "dft", "energy_above_hull_meV_per_atom": 167, "band_gap_eV": 1.84, "magnetic_order": "none"}, "notes_on_the_results": {"notes": ["Spin–orbit coupling doesn't change the gap in r²SCAN on this structure, and so is taken not to change HSE06's.", "The remaining notes are on the crystal's structure and ground state.", "Its volume ends 5% smaller than in the measured structure from which it began. The calculation leaves out thermal and zero-point expansion."]}, "run_times": {"this_property": ["HSE06 single point with band energies (56 atoms, 24 k-points, bands at 4 k-points): 36 s on 32 vCPUs (Intel Xeon).", "r²SCAN single point, 2 runs (56 atoms): 10 s (20 k-points) and 25 s (80 k-points) on 16 vCPUs (Intel Xeon).", "r²SCAN single point with band energies, 3 runs (56 atoms, 20 k-points): from 11 s (bands at 15 k-points) to 28 s (bands at 45 k-points) on 16 vCPUs (Intel Xeon), summing to 64 s.", "r²SCAN+SOC single point with band energies (56 atoms, 20 k-points, with a search for the band edges over many further k-points): 84 s on 16 vCPUs (Intel Xeon).", "Together these used 68 vCPU-minutes.", "Of these, the runs added for a study of the band edges with spin–orbit coupling (methods run: r²SCAN, r²SCAN+SOC) used 49 vCPU-minutes.", "A calculation may also rest on runs that weren't added for it."]}}